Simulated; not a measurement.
{"material": "amorphous Si₇₀Ba₂₀Y₁₀ oxynitride with 16% N", "nominal_atomic_percent": {"Ba": 7.63, "N": 9.89, "O": 51.94, "Si": 26.71, "Y": 3.82}, "how_its_cells_were_made": "The learned potential PET-MAD-S 1.6 cooled 6 melts of about 101 atoms (starting temperature 3900 to 4200 K) at 87 to 93 K/ps, with its pressure corrected to DFT's, to 45% of their starting temperature, and then to 300 K in a few ps. VASP, in r²SCAN+rVV10 without spin, then relaxed each glass's atoms and volume at 0 K. Springs kept the hot anions from pairing. So fast a quench leaves more disorder than a real glass has, and the composition may really crystallise or unmix.", "cell": "Number 3 of 6. One cell's values scatter about the glass's.", "atoms_in_the_cell": {"Ba": 8, "N": 10, "O": 53, "Si": 27, "Y": 4}, "structure": {"method": "A learned potential's quench, last relaxed in r²SCAN+rVV10 by our DFT code.", "cubic_cell_side_angstrom": 11.545, "positions_angstrom": {"Ba": [[6.77, 9.51, 2.72], [2.0, 10.76, 10.16], [5.04, 8.71, 10.57], [0.34, 1.14, 4.92], [10.95, 2.11, 10.06], [6.39, 3.04, 6.7], [3.77, 2.64, 10.59], [2.94, 6.44, 1.74]], "N": [[7.49, 4.92, 0.4], [10.59, 6.16, 7.8], [9.22, 9.52, 10.78], [7.62, 0.06, 9.8], [7.59, 3.85, 3.54], [9.03, 9.93, 8.11], [8.96, 1.86, 2.47], [9.29, 10.58, 5.34], [3.37, 6.6, 4.57], [8.54, 6.23, 4.77]], "O": [[3.46, 4.15, 3.54], [4.61, 9.87, 1.69], [1.57, 4.64, 5.3], [2.38, 2.05, 6.29], [4.81, 2.61, 1.9], [9.6, 8.45, 3.58], [5.17, 6.49, 0.48], [3.85, 8.26, 6.51], [1.39, 7.58, 7.17], [4.79, 11.33, 10.43], [8.35, 1.7, 5.1], [8.73, 7.13, 9.66], [3.54, 6.29, 8.18], [2.71, 8.8, 0.3], [6.66, 11.13, 4.82], [1.85, 1.6, 8.88], [6.89, 6.4, 2.55], [4.29, 1.89, 4.49], [11.24, 8.57, 9.06], [11.04, 11.17, 9.53], [5.27, 8.74, 4.57], [0.11, 2.85, 7.22], [6.25, 9.93, 8.04], [2.28, 4.05, 8.13], [6.08, 1.93, 11.14], [11.35, 6.72, 4.61], [10.71, 8.59, 6.51], [0.15, 10.01, 4.25], [2.32, 1.88, 2.78], [1.53, 1.7, 0.16], [3.09, 11.18, 5.47], [9.62, 10.79, 2.66], [0.51, 5.96, 1.69], [8.02, 8.34, 6.23], [5.99, 6.59, 5.82], [8.95, 4.57, 9.41], [10.21, 4.73, 0.16], [0.0, 0.93, 2.19], [7.91, 5.92, 7.43], [2.42, 8.81, 2.91], [9.56, 5.93, 2.61], [7.12, 11.15, 0.56], [10.07, 7.3, 0.45], [7.46, 7.74, 0.36], [4.9, 3.99, 8.58], [4.05, 4.5, 6.18], [3.05, 8.82, 8.9], [10.21, 3.36, 4.55], [4.83, 0.98, 6.85], [2.17, 11.08, 1.5], [7.69, 0.41, 7.1], [8.67, 2.71, 11.22], [9.7, 0.34, 0.33]], "Si": [[10.21, 9.84, 9.35], [4.66, 7.43, 5.24], [9.94, 0.68, 1.91], [9.91, 6.92, 3.98], [8.74, 4.28, 11.05], [7.58, 6.79, 6.08], [2.94, 7.74, 7.79], [8.85, 2.75, 3.88], [3.78, 2.6, 3.11], [11.35, 7.64, 7.72], [9.11, 5.97, 8.59], [8.5, 11.02, 11.17], [3.64, 1.12, 5.79], [1.55, 1.03, 1.6], [7.98, 0.18, 5.49], [3.03, 9.65, 1.64], [3.74, 4.71, 7.79], [8.88, 7.9, 11.09], [6.69, 6.3, 0.87], [10.6, 5.94, 1.16], [6.2, 0.39, 10.81], [9.27, 9.35, 6.56], [7.95, 5.43, 3.34], [3.08, 4.98, 4.9], [7.56, 10.82, 8.31], [10.14, 9.96, 3.94], [1.65, 2.6, 7.67]], "Y": [[5.1, 10.31, 6.2], [1.52, 8.31, 4.7], [7.08, 2.77, 1.35], [11.18, 4.7, 5.98]]}}, "density": {"method": "The volume that VASP's r²SCAN+rVV10 gave after the learned potential's quench.", "known_error": "It was 4% from the measured density (root mean square) in 45 oxide glasses and dense films.", "g_per_cm3": 3.45}, "thermal_conductivity": {"method": "Calculated by the harmonic theory of Allen and Feldman, in r²SCAN+rVV10 without spin, by our plane-wave PAW DFT code. That relaxed the cell's atoms again at its volume, to 0.003 eV/Å, and found its force constants by perturbation theory, at 500 eV and Γ. They were interpolated to 4×4×4 wavevectors, with the long-ranged forces of the Born charges. A mode's diffusivity sums its couplings to the others by the heat flux, and we gave that sum's delta function a Gaussian's standard deviation of 1.3 meV, which is four spacings of the lower half of the modes. The modes have Bose–Einstein statistics, and the structure is frozen at every temperature. Anharmonicity, the long free paths of sound waves, any electrons' heat and a film's interfaces are left out.", "known_error": "It usually reads low, and it failed its check on films. For about 55 bulk oxide glasses at room temperature, it gave a median 0.8 of the measured value, and 0.65 to 1.1 for eight in ten. About a quarter of those were measured as diffusivities, which we multiplied by our own heat capacities. For 19 oxide and nitride films the median was 0.8 too, but that range was 0.5 to 1.6, and it predicted the changes between one laboratory's films no better than assuming none. In–Zn and In–Ga–Zn oxides read 0.45 to 0.75, and no oxide of Hf or Zr could be checked. Other temperatures are nearly unchecked, and the cold values can be much lower still, as Si₃N₄'s was at 100 K.", "at_300_k_w_per_m_k": 0.614, "along_x_y_and_z_at_300_k_w_per_m_k": [0.554, 0.639, 0.649], "by_temperature_w_per_m_k": {"100 K": 0.325, "150 K": 0.436, "200 K": 0.515, "250 K": 0.571, "300 K": 0.614, "400 K": 0.674, "500 K": 0.711, "600 K": 0.736}}, "dielectric_response": {"method": "Perturbation theory in r²SCAN+rVV10 by our DFT code, on a shifted 2×2×2 mesh, with the ions' part from the harmonic modes at Γ. One soft mode can dominate that part in a cell.", "known_error": "These weren't themselves checked against measurements. In 356 oxide cells both constants were a median 2% above those of a method in VASP, whose static constant erred by about 25% against measured oxides. That one was 1.6 to 1.8 times too high for five of nine films with much La or Zr, and only 0.4 to 0.6 of the four highest measured constants, those of Nb₂O₅, SrTa₂O₆, LaLuO₃ and a bismuth borate.", "electronic_dielectric_constant": 2.77, "static_dielectric_constant": 8.35, "mean_born_charges_e": {"Ba": 2.66, "N": -2.15, "O": -1.86, "Si": 3.13, "Y": 3.56}}, "run_times": ["r²SCAN+rVV10 relaxation, perturbation theory with a field and Allen–Feldman sums in our DFT code (102 atoms): 479 s on 16 vCPUs (AMD EPYC)."]}